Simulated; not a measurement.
{"formula": "SrMn3(P2O7)2", "space_group": "P2_1/c", "property": "electronic permittivity and Born charges", "method": {"name": "HSE06 perturbation theory, with the ions held, on the structure from r²SCAN+U (U = 1.7 eV on Mn), in its magnetic order", "program": "dft", "known_error": "In our tests of HSE06 on 15 magnetic insulators, beside four in which it gave no value or didn't finish, the electronic permittivity was typically 6% from the measured one, and no crystal's mean error was much over 10%, except in two compounds of Eu, whose values were 20 and 51% too high."}, "notes": ["The indices and the reflectance, at normal incidence, hold well below the gap and above the vibrations, and the polarisability is by Clausius and Mossotti's relation. A single permittivity is a mean over directions, and the single index and the reflectance follow from the mean electronic permittivity. The principal indices are listed lowest first, and the birefringence is their spread.", "Tensors have x along a and y in the plane of a and b, and a Born tensor is that of the atom at its site's listed position, with a row for each direction of the field. An element's sites are numbered in the structure's order.", "The structure's stability wasn't tested in HSE06.", "The remaining notes are on the crystal's structure and ground state.", "In our tests on oxides of divalent Mn or Ni, the gap in r²SCAN with a U was mostly too narrow, by up to 1.8 eV.", "r²SCAN+U can choose the wrong magnetic order, or give one to a crystal that really has none."], "caution": "The crystal's structure or ground state is in some doubt; see the notes after the results.", "values": {"electronic_permittivity": 2.78, "refractive_index": 1.67, "principal_refractive_indices": [1.656, 1.665, 1.677], "birefringence": 0.022, "reflectance_below_the_gap": 0.062, "electronic_polarisability_Å3_per_formula_unit": 24.0, "electronic_permittivity_tensor": [[2.78, 0, -0.01], [0, 2.74, 0], [-0.01, 0, 2.81]], "born_charges_e": [{"site": "Sr", "mean": 2.6, "tensor": [[2.64, 0.02, -0.14], [-0.15, 2.59, -0.11], [0.04, -0.03, 2.59]]}, {"site": "Mn1", "mean": 2.42, "tensor": [[2.35, -0.05, -0.08], [0.24, 2.37, -0.11], [-0.09, 0.13, 2.54]]}, {"site": "Mn2", "mean": 2.49, "tensor": [[2.6, 0.12, 0.14], [0.08, 2.4, -0.04], [0.01, 0.02, 2.47]]}, {"site": "P1", "mean": 3.5, "tensor": [[3.57, -0.27, -0.09], [0.22, 3.27, 0.1], [0.13, 0.04, 3.66]]}, {"site": "P2", "mean": 3.6, "tensor": [[3.36, -0.01, -0.09], [0.3, 3.65, -0.05], [-0.21, -0.03, 3.79]]}, {"site": "O1", "mean": -1.67, "tensor": [[-2.26, 0.43, -0.16], [0.35, -1.17, 0.17], [-0.27, 0.21, -1.57]]}, {"site": "O2", "mean": -1.64, "tensor": [[-1.48, -0.02, 0.33], [-0.23, -1.66, 0.49], [0.41, 0.45, -1.77]]}, {"site": "O3", "mean": -1.82, "tensor": [[-2.27, -1.08, 0.04], [-1.04, -2.12, 0.09], [0.03, 0.13, -1.08]]}, {"site": "O4", "mean": -1.81, "tensor": [[-1.53, 0.01, -0.28], [-0.14, -1.53, -0.4], [-0.45, -0.35, -2.38]]}, {"site": "O5", "mean": -1.7, "tensor": [[-1.5, -0.04, 0.06], [-0.02, -2.1, 0.71], [0.04, 0.59, -1.52]]}, {"site": "O6", "mean": -1.72, "tensor": [[-1.89, 0.29, 0.44], [0.12, -1.72, -0.45], [0.49, -0.48, -1.55]]}, {"site": "O7", "mean": -1.74, "tensor": [[-1.11, -0.17, -0.26], [-0.23, -1.49, -0.1], [-0.16, 0.07, -2.61]]}]}, "structure": {"cell": {"a": 7.69, "b": 7.819, "c": 9.662, "beta": 111.68}, "sites": [["Sr", "2a", 0, 0, 0], ["Mn", "2b", 0.5, 0, 0], ["Mn", "4e", 0.3078, 0.1201, 0.4668], ["P", "4e", 0.106, 0.061, 0.7044], ["P", "4e", 0.3803, 0.7044, 0.1925], ["O", "4e", 0.0889, 0.5212, 0.8], ["O", "4e", 0.1213, 0.1833, 0.5884], ["O", "4e", 0.1819, 0.6227, 0.1776], ["O", "4e", 0.2298, 0.117, 0.864], ["O", "4e", 0.3309, 0.8735, 0.1113], ["O", "4e", 0.4666, 0.5815, 0.1132], ["O", "4e", 0.4907, 0.7143, 0.359]], "relaxed_in": "r²SCAN+U (U = 1.7 eV on Mn)", "starting_structure": "a measured one from the Crystallography Open Database"}, "ground_state": {"method": "r²SCAN+U", "program": "dft", "energy_above_hull_meV_per_atom": 0, "magnetic_order": "ferrimagnetic", "kind_of_order_is_decided_in_this_method": false}, "notes_on_the_results": {"notes": ["The remaining notes are on the crystal's structure and ground state.", "The magnetic order is undecided, since the lowest states are too close to rank with confidence.", "The gap depends on the order: in r²SCAN+U and on the same k-points, another state, with opposed spins and no net moment, has a gap that is 0.10 eV wider."]}, "run_times": {"this_property": ["HSE06 single point (44 atoms, 6 k-points, spin-polarised): 51 s on 16 vCPUs (AMD EPYC).", "HSE06 DFPT permittivity and Born charges with their ground state (44 atoms, 6 k-points, further k-points of its own for the field's response, spin-polarised): 9.2 min on 32 vCPUs (AMD EPYC).", "Together these used 5.1 vCPU-hours."]}}